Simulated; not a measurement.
{"formula": "Zr11VO24", "space_group": "P1", "property": "surface energy and band edges", "of": {"face": "(0 0 1)", "terminations": ["O, with O at 0.27 Å, O at 0.52 Å and V at 0.89 Å beneath it as cut", "O, with 2 O at 0.39 Å, Zr at 0.88 Å and ZrO at 1.14 Å beneath it as cut"]}, "method": {"name": "r²SCAN+U (U = 1 eV on V) on a slab", "program": "dft"}, "notes": ["The cut breaks 11.2 Zr–O (2.03 to 2.26 Å) and 2.2 V–O (2.10 Å) bonds per nm², for the two new faces together.", "The slab's two sides differ, so its energy and stress are their means, and any pair of numbers is in the order of the terminations.", "With a U, the d or f electrons at a face may have several states, and no other was sought.", "The slab is bare and stoichiometric. A learned potential (PET-OMat) chose its cut.", "The remaining notes are on the crystal's structure and ground state.", "r²SCAN+U can choose the wrong magnetic order, or give one to a crystal that really has none.", "A U can give moments to a compound with one d electron that really has none, as it does the metal SrVO₃, and VO₂, whose ions really pair."], "caution": "Some of these results are doubtful; see the notes after them.", "values": {"mean_surface_energy_J_per_m2": null, "ionisation_energy_eV": null, "electron_affinity_eV": null}, "structure": {"cell": {"a": 6.835, "b": 7.241, "c": 9.508, "alpha": 93.46, "beta": 91.55, "gamma": 115.98}, "sites": [["Zr", "1a", 0, 0, 0], ["Zr", "1a", 0.018, 0.5414, 0.9569], ["Zr", "1a", 0.1313, 0.7771, 0.6467], ["Zr", "1a", 0.1634, 0.3158, 0.598], ["Zr", "1a", 0.3201, 0.6625, 0.3342], ["Zr", "1a", 0.3582, 0.2035, 0.291], ["Zr", "1a", 0.4669, 0.429, 0.975], ["Zr", "1a", 0.6535, 0.3269, 0.6701], ["Zr", "1a", 0.6869, 0.8703, 0.6254], ["Zr", "1a", 0.7953, 0.1084, 0.3061], ["Zr", "1a", 0.8327, 0.6515, 0.2664], ["V", "1a", 0.5311, 0.975, 0.9338], ["O", "1a", 0.0234, 0.4744, 0.7224], ["O", "1a", 0.0295, 0.9896, 0.2237], ["O", "1a", 0.0412, 0.0131, 0.6278], ["O", "1a", 0.065, 0.7137, 0.429], ["O", "1a", 0.0928, 0.6071, 0.1691], ["O", "1a", 0.1229, 0.3113, 0.9755], ["O", "1a", 0.1239, 0.3274, 0.3747], ["O", "1a", 0.0898, 0.8176, 0.8684], ["O", "1a", 0.3631, 0.1315, 0.0457], ["O", "1a", 0.3614, 0.6555, 0.5593], ["O", "1a", 0.3997, 0.3849, 0.7626], ["O", "1a", 0.3912, 0.7131, 0.9545], ["O", "1a", 0.4203, 0.2634, 0.5043], ["O", "1a", 0.445, 0.9673, 0.3042], ["O", "1a", 0.4578, 0.9927, 0.7202], ["O", "1a", 0.4576, 0.4971, 0.2078], ["O", "1a", 0.6901, 0.8108, 0.3881], ["O", "1a", 0.6991, 0.3216, 0.8944], ["O", "1a", 0.7341, 0.0522, 0.09], ["O", "1a", 0.7111, 0.3469, 0.2924], ["O", "1a", 0.7621, 0.9533, 0.84], ["O", "1a", 0.7719, 0.632, 0.6382], ["O", "1a", 0.7868, 0.6613, 0.0436], ["O", "1a", 0.7894, 0.1651, 0.5418]], "relaxed_in": "r²SCAN+U (U = 1 eV on V)", "starting_structure": "a calculated one from the Materials Project", "slab": {"atoms": 108, "thickness_A": 28.4, "surface_cell": {"a": 6.84, "b": 7.24, "gamma": 116.0}}}, "ground_state": {"method": "r²SCAN+U", "program": "dft", "energy_above_hull_meV_per_atom": 21, "magnetic_order": "ferromagnetic", "kind_of_order_is_decided_in_this_method": false}, "notes_on_the_results": {"notes": ["Those differ slightly, which adds to the error of any difference between the runs, and can by itself fail a check.", "As cut, the slab has an electric field inside, from a polar cut or from charge that passes between its sides, and it wasn't relaxed. Another termination of this face needn't have one. Such a field tilts a slab's levels, and makes its energy depend on its thickness. So its figures are unreliable, and none is given as a value.", "The remaining notes are on the crystal's structure and ground state.", "The magnetic order is undecided, since the lowest states are too close to rank with confidence."], "on_the_method": {"known_error": "None applies, since it gives no value."}}, "run_times": {"this_property": ["The learned potential PET-OMat, first guess at the structure, which DFT may not use (36 atoms): 13 s on 4 vCPUs (AMD EPYC).", "The learned potential PET-OMat, screening and relaxations of candidate slabs, 12 runs: from 7 s (at most 96 atoms) to 6.0 min (at most 200 atoms, 12 faces) on 16 vCPUs, summing to 24 min.", "r²SCAN+U single point, 21 runs (spin-polarised): from 26 s (36 atoms, 3×3×3 k-mesh) to 23 min (216 atoms, 6 k-points, cell with vacuum) on 16 vCPUs (AMD EPYC), summing to 2.3 h.", "r²SCAN+U single point, 5 runs (spin-polarised, cell with vacuum): from 24 min (180 atoms, 32 k-points) to 57 min (180 atoms, 30 k-points) on 32 vCPUs, summing to 3.0 h.", "r²SCAN+U relaxation in a fixed cell, 3 runs (spin-polarised): from 84 s (36 atoms, 48 k-points, 6 steps) to 6.2 min (144 atoms, 3 k-points, cell with vacuum, 7 steps) on 16 vCPUs (AMD EPYC), summing to 11 min.", "r²SCAN+U relaxation in a fixed cell (216 atoms, 8 k-points, spin-polarised, cell with vacuum, 7 steps): 25 min on 32 vCPUs (AMD EPYC).", "r²SCAN+U single point with band energies, 2 runs (spin-polarised): 22 s (36 atoms, 18 k-points, bands at 1 k-point) and 19 min (216 atoms, 10 k-points, bands at 11 k-points, cell with vacuum) on 16 vCPUs (AMD EPYC).", "HSE06 single point with band energies (36 atoms, 18 k-points, bands at 2 k-points, spin-polarised): 3.2 min on 16 vCPUs (AMD EPYC).", "HSE06 single point (144 atoms, 3 k-points, spin-polarised, cell with vacuum): 5.4 h on 32 vCPUs (Intel Xeon).", "r²SCAN+U single point, with its SCF unconverged (180 atoms, 6 k-points, spin-polarised, cell with vacuum): 63 min on 32 vCPUs (AMD EPYC).", "r²SCAN+U single point (180 atoms, 6 k-points, spin-polarised, cell with vacuum): 9.3 h on 32 vCPUs (Intel Xeon).", "Together these used 666 vCPU-hours.", "These runs were for 7 cuts of its faces together."]}}